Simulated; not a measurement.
{"property": "core-level binding energies and their shifts (XPS)", "surface": "fluorinated monoclinic HfO₂(-111), with 18.3 F per nm²", "species": "InMe3 (trimethylindium), after a reaction on the surface. It is split into C2H6In (bonded to the surface's F) and CH3 (bonded to the surface's Hf). Within the adsorbate 1 In–C bond opened. Within the slab 2 Hf–O and 4 Hf–F bonds opened and 1 Hf–F bond formed.", "structure_from": "r²SCAN+rVV10 in our DFT code relaxed it, after a search with a learned potential. That search was for the whole adsorbate and met this product on the way, so other products may lie lower, and the barrier to it wasn't calculated. In that functional it lies at -1.41 eV from the clean slab and the free adsorbate.", "series": ["Core levels of the products of the adsorption of the compounds MMe3 on fluorinated monoclinic HfO₂(-111), with 18.3 F per nm², changing the central atom M", "Core levels of the products of the adsorption of InMe3 on fluorinated crystalline oxides, changing the oxide", "Core levels of the products of the adsorption of InMe3 on monoclinic HfO₂(-111), changing how the surface is ended"], "slab": "The slab was cut from the bulk crystal, with 3 trilayers, of which the lowest is held. Some of the top layer's O were each exchanged for two F, at places that were sought with the learned potential PET-MAD and ranked in r²SCAN+rVV10. That layer is an oxyfluoride, with about a quarter of the F below the surface. Its back has the same ending, which is held too. Here its cell has 48 F, 36 Hf, 48 O, In, 3 C and 9 H in all, on 1.31 nm², which makes 0.76 of the added species per nm². The clean face is metastable, as a rearranged form of a slab of 132 atoms lies about 2.0 eV lower in r²SCAN+rVV10.", "definition": "A binding energy is the energy that takes one electron out of that atom's core shell, with the other electrons relaxed and the nuclei held, as in the main line of an X-ray photoelectron spectrum (XPS). It counts from the clean face's vacuum level, with the substrate's own lines held where they are on the clean face, as spectra are aligned in practice. A measured spectrum counts from the sample's Fermi level, and so lies several eV lower, so it's the distances between the lines here, the substrate's included, that compare with one. A shift is this line less the other, so that a positive one is a higher binding energy. Its initial-state part is the change in the depth of the shell's Kohn–Sham level without a hole, and its final-state part is the rest, which is negative where the hole is better screened. Satellites, multiplets and vibrations are left out.", "method": "Plane-wave PAW DFT in VASP 6.6.1, in r²SCAN, HSE06 and PBEsol, all on that one structure, with a cutoff of 450 eV, real-space projectors, Gaussian smearing of 0.05 eV, the Γ point, and the Coulomb kernel cut off across the vacuum. The PAW files are F, Hf_sv_GW, O, In_d, C and H. Each energy is the difference of two self-consistent total energies, with and without the hole (ΔSCF). The hole is spherical and has no spin, and the rest of the core is frozen. The runs have no spin. The electron leaves the slab. Our own classical correction turns the thin slab, with a hole in every cell, into a thick solid with one hole. It treats the hole as a charge in a layered dielectric (after Komsa and Pasquarello, Phys. Rev. Lett. 110, 095505, 2013), whose permittivity is the slab's own answer to a field in r²SCAN. With a hole the bands' fillings are held, with few or no empty bands, so VASP's warnings of too few bands and of their order are expected. The energy is minimised until a step gains under 3 meV, or for at most 16 steps (twice, if those still gain over 30), in PBEsol from the ground state's orbitals, and then in each other functional from the last one's. That aims at the state which grows out of the ground state, though where the hole pulls an empty level down, electrons can drift into it. Charges are Bader's, from critic2, and count the hole's own. They're only a rough guide to a shift, since a hole makes its atom's basin swell, and the border between two atoms of one element moves easily. So a species' gain of Bader electrons overstates what the hole draws from the slab, most of all where its atom is bonded to the surface. A bond here is a distance within about 0.4 Å of the sum of two covalent radii.", "scale": "The calculation gives only differences, so each functional is made to match one measured line of each element, which no shift depends on: In 3d5/2 at 443.9 eV from the Fermi level in indium (as given by the X-Ray Data Booklet), with HSE06 made to match r²SCAN on InMe3 gas instead; C 1s at 290.84 eV in CH4 gas (as given by Wang and Chong, 2025); Hf 4f7/2 at 14.2 eV from the Fermi level in hafnium (as given by the X-Ray Data Booklet), with HSE06 made to match r²SCAN on HfCl4 gas instead; F 1s at 694.31 eV in HF gas (as given by Beach, 1985); O 1s at 539.9 eV in H2O gas (as given by Ozaki et al., 2016). ", "known_errors": "Our lab check was on OH, water and small molecules on oxides, half of them on TiO₂. r²SCAN missed 14 measured shifts between two lines of one element in one sample by 0.30 eV on average, or 11% of their mean size (HSE06 by 0.31 eV and PBEsol by 0.29 eV), and by 1.1 at most, and had the right sign in 14 of the 14 of 0.2 eV or more. It missed 4 distances between lines of unlike elements by 0.34 eV on average, or 0.16% (HSE06 by 0.26 eV and PBEsol by 0.53 eV), and by 0.5 at most. That met our own marks. It had no case like this one, with such a species on this sort of substrate, so these values' errors may be larger. A transition metal's own line in a compound is less sure: r²SCAN missed 6 measured shifts of Ti, Cr, Fe and Co between gases by 0.45 eV on average, or 18% (HSE06 by 0.30 eV). The scale of In and Hf is set in a metallic crystal, and carries over to other materials less well. On such scales r²SCAN's binding energies of gases were off from measurements by -0.1 to +0.1 eV for Sn, -1.2 to -0.3 eV for Ti, -1.1 to -0.3 eV for Cr, +0.3 to +0.4 eV for Fe and +0.2 to +0.9 eV for Co (at most 0.3%), and no other element was tested. A distance between such a line and another element's has that error too, and shifts between like compounds should be surer. On the molecules by which we chose the PAW files, r²SCAN's shifts differed on average from those of all-electron PySCF, whose whole core relaxes, by 0.04 eV for In (2%; 3 molecules; 0.08 eV in the final-state part alone), 0.05 eV for C (1%; 10 molecules; 0.03 eV in the final-state part alone), 0.04 eV for Hf (2%; 3 molecules; 0.25 eV in the final-state part alone), 0.03 eV for F (3%; 8 molecules; 0.01 eV in the final-state part alone) and 0.03 eV for O (2%; 8 molecules; 0.05 eV in the final-state part alone). In tests on a few insulators and semiconductors, a line moved by 0.03 eV on average and 0.16 at most with the holes twice as far apart, at the same coverage (21 holes, in PBEsol); by 0.03 eV on average and 0.10 at most with a thicker slab (9 holes, in PBEsol); by 0.01 eV on average and 0.08 at most with a finer k-mesh (15 holes, in PBEsol); by 0.03 eV on average and 0.13 at most with a cutoff of 600 eV and exact projectors (9 holes, in r²SCAN). Between our thin slabs of one compound, the distance of the substrate's own lines from each other varies by up to about 0.4 eV (0.7 in SrTiO₃). No shift of a surface species from a free molecule was checked against measurements, and such a one also has the error of the face's vacuum level. The lines are for this coverage, and include the field of the species in the other cells. In three PBEsol tests outside metals, a quarter of the coverage moved a line by 0.14 to 0.37 eV, or 14 to 27% of the species' change to the vacuum level. A line also depends on its structure: bonds 0.02 Å shorter moved one molecule's Hf 4f by 0.22 eV.", "not_calculated": "The lines of 3 further sorts of atom in or beside the species.", "substrate": {"about": "Its own lines are of a hole on one atom near the clean slab's middle, which is only 5 Å under its outermost atoms, moved by their initial-state shifts to the mean of that element's atoms there.", "binding_energy_eV": {"Hf 4f7/2": {"r²SCAN": 23.8, "HSE06": 23.9, "PBEsol": 23.3}, "O 1s": {"r²SCAN": 537.84, "HSE06": 537.95, "PBEsol": 537.83}}, "standard_deviation_of_those_atoms'_levels_in_r²SCAN_eV": {"Hf": 0.08, "O": 0.21}, "electronic_permittivity_in_the_slab's_middle_in_r²SCAN": 4.4, "change_of_the_vacuum_level_from_the_clean_face's_in_r²SCAN_eV": -1.39}, "lines": [{"line": "In 3d5/2", "atom": "In1", "which_is": "In in C2H6In, bonded to 2 C, and to 2 F of the surface", "atoms_like_it_with_itself": 1, "bond_lengths_ang": {"C": [2.12, 2.13], "surface F": [2.26, 2.27]}, "height_over_the_clean_face's_outermost_heavy_atom_ang": 1.4, "binding_energy_eV": {"r²SCAN": 452.13, "HSE06": 452.2, "PBEsol": 451.98}, "shifts": [{"from": "free InMe3's In bonded to 3 C", "eV": {"r²SCAN": 1.63, "HSE06": 1.71, "PBEsol": 1.48}, "initial-state_part_in_r²SCAN_eV": 2.45, "final-state_part_in_r²SCAN_eV": -0.82}], "in_r²SCAN": {"bader_charge_without_and_with_the_hole_e": [1.41, 1.84], "species'_gain_of_bader_electrons_with_the_hole": 0.15, "correction_for_the_hole's_images_already_included_eV": 2.84}}, {"line": "C 1s", "atom": "C2", "which_is": "C in CH3, bonded to 3 H, and to Hf of the surface", "atoms_like_it_with_itself": 1, "bond_lengths_ang": {"H": [1.09, 1.09, 1.1], "surface Hf": [2.19]}, "height_over_the_clean_face's_outermost_heavy_atom_ang": 1.8, "binding_energy_eV": {"r²SCAN": 290.11, "HSE06": 290.23, "PBEsol": 290.09}, "shifts": [{"from": "free InMe3's C bonded to 3 H and In", "eV": {"r²SCAN": 0.76, "HSE06": 0.84, "PBEsol": 0.61}, "initial-state_part_in_r²SCAN_eV": 1.54, "final-state_part_in_r²SCAN_eV": -0.78}], "in_r²SCAN": {"bader_charge_without_and_with_the_hole_e": [-0.51, -1.27], "species'_gain_of_bader_electrons_with_the_hole": 0.31, "correction_for_the_hole's_images_already_included_eV": 2.86}}, {"line": "C 1s", "atom": "C3", "which_is": "C in C2H6In, bonded to 3 H and In", "atoms_like_it_with_itself": 2, "bond_lengths_ang": {"H": [1.09, 1.09, 1.09], "In": [2.12]}, "height_over_the_clean_face's_outermost_heavy_atom_ang": 2.3, "binding_energy_eV": {"r²SCAN": 290.45, "HSE06": 290.54, "PBEsol": 290.5}, "shifts": [{"from": "free InMe3's C bonded to 3 H and In", "eV": {"r²SCAN": 1.1, "HSE06": 1.16, "PBEsol": 1.03}, "initial-state_part_in_r²SCAN_eV": 2.0, "final-state_part_in_r²SCAN_eV": -0.9}], "in_r²SCAN": {"bader_charge_without_and_with_the_hole_e": [-0.39, -1.2], "species'_gain_of_bader_electrons_with_the_hole": 0.11, "correction_for_the_hole's_images_already_included_eV": 2.93}}, {"line": "Hf 4f7/2", "atom": "Hf4", "which_is": "surface Hf bonded to 4 F and O, and to C of the species", "atoms_like_it_with_itself": 1, "bond_lengths_ang": {"F": [1.89, 2.08, 2.12, 2.26], "O": [2.1], "species C": [2.19]}, "height_over_the_clean_face's_outermost_heavy_atom_ang": -0.2, "binding_energy_eV": {"r²SCAN": 24.39, "HSE06": 24.46, "PBEsol": 23.95}, "shifts": [{"from": "the substrate's own line", "eV": {"r²SCAN": 0.59, "HSE06": 0.57, "PBEsol": 0.65}, "initial-state_part_in_r²SCAN_eV": -0.04, "final-state_part_in_r²SCAN_eV": 0.63}], "in_r²SCAN": {"bader_charge_without_and_with_the_hole_e": [2.62, 2.75], "correction_for_the_hole's_images_already_included_eV": 2.63}}, {"line": "F 1s", "atom": "F5", "which_is": "surface F bonded to Hf, and to In of the species", "atoms_like_it_with_itself": 2, "bond_lengths_ang": {"Hf": [2.01], "species In": [2.27]}, "height_over_the_clean_face's_outermost_heavy_atom_ang": 0.1, "binding_energy_eV": {"r²SCAN": 692.06, "HSE06": 692.06, "PBEsol": 691.91}, "in_r²SCAN": {"bader_charge_without_and_with_the_hole_e": [-0.73, 0.0], "range_of_the_like_atoms'_initial-state_shifts_from_this_one_eV": [0.0, 0.11], "correction_for_the_hole's_images_already_included_eV": 2.6}}, {"line": "O 1s", "atom": "O6", "which_is": "surface O bonded to 2 Hf", "atoms_like_it_with_itself": 1, "bond_lengths_ang": {"Hf": [1.9, 1.97]}, "height_over_the_clean_face's_outermost_heavy_atom_ang": -3.5, "binding_energy_eV": {"r²SCAN": 536.86, "HSE06": 536.93, "PBEsol": 536.86}, "shifts": [{"from": "the substrate's own line", "eV": {"r²SCAN": -0.98, "HSE06": -1.02, "PBEsol": -0.97}, "initial-state_part_in_r²SCAN_eV": -0.86, "final-state_part_in_r²SCAN_eV": -0.12}], "in_r²SCAN": {"bader_charge_without_and_with_the_hole_e": [-1.19, -0.72], "correction_for_the_hole's_images_already_included_eV": 2.29}}, {"line": "O 1s", "atom": "O7", "which_is": "surface O bonded to 3 Hf", "atoms_like_it_with_itself": 1, "bond_lengths_ang": {"Hf": [2.02, 2.1, 2.1]}, "height_over_the_clean_face's_outermost_heavy_atom_ang": -3.2, "binding_energy_eV": {"r²SCAN": 537.53, "HSE06": 537.65, "PBEsol": 537.52}, "shifts": [{"from": "the substrate's own line", "eV": {"r²SCAN": -0.31, "HSE06": -0.3, "PBEsol": -0.31}, "initial-state_part_in_r²SCAN_eV": -0.31, "final-state_part_in_r²SCAN_eV": 0.0}], "in_r²SCAN": {"bader_charge_without_and_with_the_hole_e": [-1.26, -0.77], "correction_for_the_hole's_images_already_included_eV": 2.31}}], "agreement_of_the_functionals": {"shifts_whose_sign_they_agree_on": 6, "shifts_whose_sign_they_disagree_on": 0, "their_mean_span": "0.12 eV, or 13% of the shifts' mean size"}, "clean_face's_top_atoms'_binding_energies_in_r²SCAN_eV": ["F bonded to Hf, 0.0 Å deep: 690.96", "Hf bonded to 5 F and 3 O, 1.8 Å deep: 24.59", "O bonded to 3 Hf, 1.9 Å deep: 538.40", "F bonded to 2 Hf, 0.9 Å deep: 692.22", "F bonded to 3 Hf, 1.4 Å deep: 693.89", "Hf bonded to 5 F and 4 O, 2.1 Å deep: 25.17", "Hf bonded to 3 O and 4 F, 2.2 Å deep: 24.73", "Hf bonded to 3 F and 4 O, 2.7 Å deep: 24.60"], "structure": {"about": "In Å, with z along the outward normal. The atoms with lines are numbered, and the rest of the species and the slab's nearest atoms follow.", "cell_ang": [[11.87, 0.0, 0.0], [-4.945, 11.033, 0.0], [0.0, 0.0, 25.0]], "atoms": ["In1 0.00 0.00 0.00", "C2 3.30 1.20 0.39", "C3 -0.32 1.92 0.83", "Hf4 3.84 1.85 -1.63", "F5 -1.81 -0.29 -1.34", "O6 5.14 1.75 -4.98", "O7 2.09 3.20 -4.65", "H -1.39 2.15 0.81", "H 0.19 2.66 0.21", "H 0.06 1.95 1.85", "C 0.60 -2.02 0.26", "H -0.22 -2.68 -0.01", "H 0.87 -2.19 1.30", "H 1.46 -2.25 -0.37", "H 4.24 1.06 0.95", "H 2.72 1.96 0.93", "H 2.79 0.24 0.43", "F 4.48 3.56 -1.16", "Hf 6.78 1.24 -4.19", "Hf 5.13 1.83 -6.95", "Hf -2.24 -0.87 -3.21", "Hf 1.25 4.97 -4.16", "F 1.98 2.69 -2.05", "Hf 2.09 3.02 -6.74", "Hf 1.22 1.52 -3.76", "O 3.17 1.07 -3.46", "F 5.81 1.58 -2.36", "F 4.14 -0.39 -1.74", "F 0.94 0.44 -2.01", "F -0.12 3.25 -3.74", "F -0.49 -1.96 -2.53", "O 7.28 1.36 -6.27", "O 1.58 5.09 -6.28", "F 2.29 -2.23 -2.78", "O 0.75 1.41 -5.89", "F -1.50 2.66 -1.71", "F 8.60 1.18 -2.90", "F -4.17 -1.00 -2.24", "F 5.61 -0.58 -3.80", "O 3.13 1.22 -6.77", "F -0.93 0.86 -3.68"]}, "run_times": ["the ground state of a slab in VASP, in PBEsol and then r²SCAN and then HSE06, with its answer to a field (145 atoms): 4,080 s on 16 vCPUs (AMD EPYC).", "a core hole of a slab in VASP, in PBEsol and then r²SCAN and then HSE06, 7 runs (145 atoms): 2,269 to 4,571 s each on 16 vCPUs (AMD EPYC, Intel Xeon)."]}